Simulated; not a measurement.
{"material": "amorphous As₃₂Sb₁₅Te₂₉.₇S₂₃.₃", "family": "chalcogenide glasses", "design": {"Ge": 0, "As": 32, "Sb": 15, "Si": 0, "Ga": 0, "chalcogens": {"Te": 56, "S": 44}}, "nominal_atomic_percent": {"As": 32, "Sb": 15, "Te": 29.68, "S": 23.32}, "method": "One small cell of this glass, which a learned potential quenched from the melt. r²SCAN-D3 in the DFT code relaxed the atoms without spin, in a cell whose volume the potential had set, and HSE06 was run on the result. A gap lies between a cell's highest filled and lowest empty levels at Γ. The gap without tail states leaves about four orbitals per hundred atoms out of each band. The formation energy is from the elements' crystals, with no correction. The quench is many orders of magnitude faster than any real melt's, and the glass has no hydrogen or pores, so a deposited film may be denser or lighter. This composition may crystallise or unmix when it is really melted. In tests r²SCAN-D3 lowered the potential's resting cells by 20 to 75 meV/atom, so the potential's structures are approximate. No glass with Sb and without Ge was compared with measurements. In such selenides this potential has given Sb four Se at 2.72 Å, where measured Ge–Ga–Sb–Se glasses have three at 2.58 Å, so this network may be its artefact.", "check_against_measurements": "None of these values has been checked against measurements.", "atoms_in_the_cell": {"As": 26, "S": 19, "Sb": 12, "Te": 24}, "shows_crystalline_order": false, "formation_energy_ev_per_atom": 0.003, "r2scan_gap_ev": 0.85, "r2scan_gap_without_tail_states_ev": 1.268, "hse06_gap_ev": 1.198, "hse06_gap_without_tail_states_ev": 1.628, "relaxation": {"converged": true, "steps": 23, "energy_change_ev": -2.792, "largest_force_left_ev_per_angstrom": 0.053}, "structure_from_the_learned_potential": {"cubic_cell_side_angstrom": 13.519, "positions_angstrom": {"As": [[11.263, 4.505, 11.707], [3.559, 1.039, 9.016], [3.887, 7.556, 5.501], [1.465, 0.63, 7.695], [2.781, 1.123, 4.433], [2.148, 6.29, 2.693], [3.468, 9.463, 2.896], [4.512, 11.391, 4.14], [2.99, 3.335, 9.791], [4.814, 3.422, 11.494], [13.444, 0.211, 9.577], [5.787, 12.601, 11.2], [5.691, 0.434, 2.209], [3.186, 8.912, 12.841], [6.837, 4.541, 6.497], [6.751, 3.221, 9.886], [9.945, 7.747, 2.389], [2.442, 11.945, 7.128], [9.256, 0.026, 10.07], [6.858, 0.596, 9.501], [6.393, 12.171, 7.832], [12.976, 4.212, 9.916], [3.23, 10.905, 0.846], [13.329, 7.001, 3.439], [0.468, 6.74, 5.879], [2.158, 12.135, 4.666]], "S": [[5.622, 10.93, 9.61], [0.478, 10.765, 11.201], [1.226, 8.187, 0.238], [12.237, 5.081, 3.058], [8.011, 12.705, 4.458], [8.433, 11.252, 7.717], [12.632, 5.188, 6.663], [5.843, 7.097, 4.486], [0.865, 7.429, 10.205], [1.748, 4.515, 1.411], [11.544, 2.212, 1.061], [12.354, 5.895, 13.082], [8.979, 13.031, 1.101], [10.182, 2.149, 4.288], [4.974, 10.226, 6.024], [8.957, 11.737, 11.403], [9.379, 1.537, 11.734], [5.514, 3.484, 8.025], [1.489, 9.694, 3.867]], "Sb": [[6.067, 4.34, 2.48], [8.398, 9.794, 9.915], [12.819, 8.656, 11.743], [10.654, 5.17, 5.047], [9.475, 6.147, 10.379], [7.226, 8.93, 5.459], [9.47, 0.458, 5.96], [9.734, 11.61, 2.941], [12.01, 0.875, 3.136], [1.365, 5.66, 12.754], [10.918, 0.243, 13.263], [2.132, 9.513, 9.86]], "Te": [[10.939, 8.265, 9.195], [3.167, 1.027, 1.841], [6.765, 2.29, 0.684], [7.927, 9.433, 2.212], [2.575, 5.167, 5.102], [6.997, 7.489, 8.067], [10.44, 8.084, 4.994], [4.844, 7.054, 0.353], [11.839, 12.425, 5.664], [3.248, 13.278, 11.264], [5.159, 6.049, 11.309], [0.2, 12.337, 1.325], [6.399, 2.611, 4.69], [5.774, 11.631, 0.696], [9.175, 3.963, 7.561], [0.562, 10.097, 7.407], [1.039, 2.78, 11.542], [8.767, 5.258, 2.392], [11.901, 2.166, 8.644], [11.927, 11.76, 8.535], [4.225, 7.135, 8.118], [12.032, 10.194, 1.339], [8.768, 7.962, 12.379], [0.519, 2.426, 4.423]]}}, "structure_relaxed_by_dft": {"cubic_cell_side_angstrom": 13.519, "positions_angstrom": {"As": [[11.267, 4.46, 11.91], [3.527, 1.438, 8.91], [3.986, 7.685, 5.466], [1.353, 0.869, 7.854], [2.963, 1.453, 4.637], [1.876, 6.568, 2.671], [3.561, 9.653, 3.242], [4.517, 11.688, 4.373], [2.957, 3.698, 9.737], [4.673, 3.621, 11.526], [13.451, 0.283, 9.789], [6.048, 12.826, 10.889], [5.628, 0.33, 2.188], [3.051, 9.081, 13.126], [7.1, 4.348, 6.631], [6.88, 3.176, 10.143], [9.331, 7.499, 2.096], [2.595, 12.323, 7.339], [9.376, 0.082, 9.964], [7.04, 0.854, 9.21], [6.549, 11.95, 7.363], [12.84, 4.293, 10.009], [3.025, 11.026, 1.187], [13.045, 7.12, 3.4], [0.25, 6.787, 5.808], [2.233, 12.589, 4.926]], "S": [[5.715, 11.153, 9.351], [0.563, 10.955, 11.626], [1.058, 8.237, 0.331], [12.072, 5.114, 2.982], [8.084, 12.428, 4.518], [8.575, 10.898, 7.524], [12.418, 5.202, 6.515], [5.861, 6.805, 4.561], [1.13, 7.726, 10.229], [1.606, 4.649, 1.514], [12.007, 1.99, 0.674], [12.48, 6.117, 12.883], [9.019, 13.095, 1.229], [10.47, 1.788, 3.875], [5.037, 10.475, 6.229], [9.038, 11.73, 11.174], [9.663, 1.44, 11.748], [5.681, 3.934, 8.383], [1.569, 9.396, 4.142]], "Sb": [[5.866, 4.07, 2.676], [8.348, 9.68, 9.752], [12.839, 8.735, 11.732], [10.483, 4.897, 4.842], [9.399, 5.98, 10.63], [7.326, 8.688, 5.38], [10.012, 13.517, 5.538], [9.431, 11.173, 2.71], [12.626, 1.077, 2.888], [1.474, 5.765, 12.841], [10.982, 13.41, 13.266], [2.241, 9.917, 10.185]], "Te": [[10.642, 7.962, 8.984], [3.103, 1.079, 2.059], [6.741, 2.224, 0.723], [7.34, 9.258, 2.16], [2.546, 5.401, 5.062], [7.009, 7.36, 8.024], [10.021, 7.766, 4.988], [4.772, 7.2, 0.389], [12.141, 11.674, 4.71], [3.514, 0.025, 11.102], [5.32, 6.201, 11.388], [12.956, 11.525, 1.945], [6.612, 2.38, 4.858], [5.487, 11.706, 0.604], [9.109, 3.202, 7.814], [0.743, 10.492, 7.656], [1.07, 3.0, 11.496], [8.493, 4.969, 2.095], [11.976, 2.21, 8.675], [12.046, 11.968, 8.491], [4.259, 7.311, 8.124], [11.229, 9.717, 0.672], [9.053, 7.896, 12.659], [0.706, 2.798, 4.555]]}}, "run_times": ["a learned potential's quench at 0.5 K/ps in LAMMPS, 4 melts to a run, 4 runs (399 to 401 atoms): 4,748 to 5,291 s each on 4 vCPUs (AMD EPYC).", "a learned potential's quench of 6 small cells in LAMMPS (81 atoms): 152 s on 4 vCPUs (AMD EPYC).", "r²SCAN-D3 relaxation, 6 runs (81 atoms): 168 to 270 s each on 16 vCPUs (AMD EPYC, Intel Xeon).", "r²SCAN-D3 single point, 6 runs (81 atoms): 8 to 21 s each on 16 vCPUs (AMD EPYC, Intel Xeon).", "HSE06 single point, 6 runs (81 atoms): 24 to 40 s each on 16 vCPUs (AMD EPYC)."]}